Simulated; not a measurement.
{"formula": "Rb2YInCl6", "space_group": "P2_1/c", "property": "electric field gradients and quadrupole couplings", "method": {"name": "r²SCAN+rVV10", "program": "dft", "known_error": "In our tests on 74 crystals, 83 quadrupole couplings of various elements lay typically 10% from the measured ones, and within 25% four times in five, though small ones can be far off."}, "notes": ["The gradients are for atoms at rest. Vzz is the tensor's principal value of largest size. A coupling is the size of eQVzz/h, for the isotope's tabulated quadrupole moment Q (Stone, IAEA, INDC(NDS)-0833, 2021). A site's number counts its element's sites in the structure's order.", "Spin–orbit coupling is left out, which can move the gradients at and beside In. In our tests it moved some heavy elements' by next to nothing, and Bi's in Bi₂Se₃ by over half.", "The remaining notes are on the crystal's structure and ground state.", "The gap of a halide in r²SCAN+rVV10 is typically 25 to 35% too narrow, by our tests."], "caution": "Some of these results are doubtful; see the notes after them.", "structure": {"cell": {"a": 7.343, "b": 8.146, "c": 12.68, "beta": 122.44}, "sites": [["Rb", "4e", 0.2883, 0.084, 0.7509], ["Y", "2a", 0, 0, 0], ["In", "2d", 0.5, 0, 0.5], ["Cl", "4e", 0.1128, 0.044, 0.2329], ["Cl", "4e", 0.2216, 0.7223, 0.0623], ["Cl", "4e", 0.344, 0.1672, 0.0467]], "relaxed_in": "r²SCAN+rVV10", "starting_structure": "a calculated one from the Alexandria database"}, "values": {"sites": {"Rb": {"Vzz_1e21_V_per_m2": -1.81, "asymmetry": 0.67, "isotope": "87Rb", "quadrupole_coupling_size_MHz": 5.84, "highest_NQR_line_MHz": 3.13}, "Y": {"Vzz_1e21_V_per_m2": -0.78, "asymmetry": 0.97}, "In": {"Vzz_1e21_V_per_m2": 1.57, "asymmetry": 0.97, "isotope": "115In", "quadrupole_coupling_size_MHz": 29.3, "highest_NQR_line_MHz": 4.48}, "Cl1": {"Vzz_1e21_V_per_m2": 3.88, "asymmetry": 0.42, "Vzz_axis": "at 13° to its shortest bond (to Y)", "isotope": "35Cl", "quadrupole_coupling_size_MHz": 7.67, "highest_NQR_line_MHz": 3.95}, "Cl2": {"Vzz_1e21_V_per_m2": 4.36, "asymmetry": 0.22, "Vzz_axis": "towards a neighbouring Y", "isotope": "35Cl", "quadrupole_coupling_size_MHz": 8.61, "highest_NQR_line_MHz": 4.34}, "Cl3": {"Vzz_1e21_V_per_m2": 4.0, "asymmetry": 0.15, "Vzz_axis": "at 14° to its shortest bond (to Y)", "isotope": "35Cl", "quadrupole_coupling_size_MHz": 7.89, "highest_NQR_line_MHz": 3.96}}}, "ground_state": {"method": "r²SCAN+rVV10", "program": "dft", "energy_above_hull_meV_per_atom": 35, "magnetic_order": "none"}, "notes_on_the_results": {"notes": ["By Löwdin's projections, Cl1's p orbital along the axis of Vzz holds 1.78 electrons, and the two across it 1.89 each on average; Cl2's p orbital along the axis of Vzz holds 1.79 electrons, and the two across it 1.90 each on average; Cl3's p orbital along the axis of Vzz holds 1.78 electrons, and the two across it 1.90 each on average. These counts move charge from anions to cations, so they compare only between sites with like neighbours, and to about 0.03 electron. In our tests an imbalance of under 0.2 electron followed the gradient poorly.", "Where the asymmetry is near 1, Vzz's sign and axis say little."]}, "run_times": {"this_property": ["r²SCAN+rVV10 single point with electric field gradients (20 atoms, 60 k-points): 20 s on 16 vCPUs (Intel Xeon).", "r²SCAN+rVV10 single point (20 atoms, 60 k-points): 29 s on 16 vCPUs (Intel Xeon).", "Together these used 13 vCPU-minutes."]}}